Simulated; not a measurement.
{"material": "amorphous SiO₂/largely crystalline HfO₂ with an oxide layer of Sr, at 3.6×10¹⁴ cations/cm²", "family": "thinner and thicker dipole layers between amorphous silica and largely crystalline hafnia", "design": {"dopant": "Sr", "codopant": null, "share": 50, "cations": 4}, "added_cations_1e14_per_cm2": {"Sr": 3.63}, "method": "Learned potentials made this structure. NEP89 quenched the two films, and PET-MAD relaxed them, and then, with every mass set to 25 u, melted the middle of the stack at 5000 K, held it at 3200 K for 4.5 ps, cooled it to 1400 K in 9 ps and then to 100 K, and relaxed it. r²SCAN at 500 eV (PAW, Γ point, dipole correction) then relaxed it for up to 12 steps, towards 0.12 eV/Å. Atoms tagged 0 stayed where the potentials put them, and those tagged 2 moved as one body. The undoped stacks' and crystalline oxides' values were calculated beforehand in the DFT code, with the same PAW files. A threshold shift is the vacuum step of a blank, which is the same stack with a layer of HfO₂, less this stack's. The blank's layer has as many cations as this one. What HSE06 adds to the blank is taken from a blank with eight. No cell was tested for whether bonds still join the silica to the hafnia.", "check_against_measurements": "At this dose the method failed its check. With La, Al and Y, mean shifts from the blank were 0.165 V off, where predicting no shift gives 0.166, though the three came out in the measured order. From the stack with no layer, which wasn't the check's zero, they were 0.05 V off. The measured values were interpolated or scaled from other doses, and the other elements and quantities are unchecked at this one. Measured with Sr alone, in other stacks: the most negative of five caps of unknown dose (Kirsch et al., Applied Physics Letters, 2008), whose shifts were 0.25 to 0.6 V in size (Sivasubramani et al., VLSI Symposium 2007).", "limits": "There is no silicon channel, gate metal or fixed charge, and the layer was put at the interface by hand. The potentials have no explicit long-range electrostatics. PET-MAD's energies favour large dipoles more than r²SCAN's do, so it probably exaggerates differences between layers. The slab's free faces can set its gap. The melt's height is fixed by an assumed volume for each oxide, which the added thickness mostly repeats.", "note": "This is one small glass. Its step scatters from glass to glass by 0.6 to 1.2 V, depending on the layer, so only the mean of many is a prediction. A state's shares are as the DFT code divides it among the atoms, and another division would give other shares.", "zero_of_the_shifts": "The blank only adds HfO₂ to HfO₂, which should shift nothing, yet its vacuum step lies 0.21 ± 0.05 V from that of the stack with no layer, for an unknown cause. So the zero of these shifts is unsure by about that much, and those from the blank were mostly more negative than the measured ones.", "threshold_shift_of_all_cells_V": {"mean": -0.639, "standard_error": 0.076, "cells": 128, "mean_from_the_stack_with_no_layer": -0.425}, "r2SCAN": {"vacuum_step_hafnia_less_silica_eV": -1.386, "slab_gap_eV": 3.672, "highest_filled_state_shares": {"Si": 0.01, "O": 0.94, "Hf": 0.05, "Sr": 0.0}, "lowest_empty_state_shares": {"Si": 0.0, "O": 0.41, "Hf": 0.59, "Sr": 0.0}, "threshold_shift_V": -0.549, "largest_force_left_eV_per_angstrom": 0.101, "dopants": {"Sr": {"effective_coordination_number": 4.75, "oxygen_bond_angstrom": 2.564, "share_of_its_oxygens_on_Si": 0.41, "share_of_its_oxygens_on_Hf": 0.73}}, "Si_O_Si_bridges": 44, "oxygens_on_one_Si": 8, "O_O_bonds": 0}, "structure_from_the_learned_potentials": {"cell_angstrom": [10.5, 10.5, 28.0], "elements": "Si O O O O Si Si O O O Si O Si O O Si Si O Si Si O O O O O O O Si O O Si O O O O O O O Si O Si Si O O Si O Si O O O O Si O O O O Si O O O Si O O Si O O Si O O Si Si Si O Hf Hf O O O O O O O O Hf O Hf O O O O O Hf O Hf O Hf O O O O O Hf Hf O O Hf Hf O O O O O Hf Hf O O O O Hf Hf O O O O Hf Hf O O O O Hf Hf O O Hf Hf O Hf Hf O O O Hf O Sr Sr Sr O O O O Sr", "tags": "00000101101101110010101010110010110000110110010101101101111000011010010022122212111111222121212112212111221211122211112212211211122222211221221111111111", "positions_angstrom": [[2.89, 8.423, 5.886], [7.888, 6.806, 6.234], [8.286, 2.009, 7.213], [9.665, 8.575, 5.738], [4.387, 8.602, 5.311], [3.77, 2.458, 11.537], [6.776, 9.222, 8.768], [2.342, 3.039, 11.094], [8.482, 9.541, 15.439], [8.072, 8.752, 7.904], [1.722, 7.538, 13.053], [8.735, 5.843, 10.971], [1.938, 3.24, 6.953], [6.781, 1.898, 10.236], [3.49, 6.433, 16.269], [8.534, 6.782, 9.568], [1.843, 8.073, 8.427], [3.144, 2.26, 6.474], [0.726, 10.352, 12.804], [1.388, 6.0, 6.428], [4.108, 0.925, 10.984], [4.971, 0.527, 5.721], [3.024, 6.96, 12.304], [1.742, 9.541, 5.529], [7.156, 7.648, 9.644], [8.966, 5.626, 8.423], [10.006, 7.5, 9.882], [9.798, 8.849, 14.848], [0.643, 9.047, 7.886], [0.4, 2.81, 6.649], [10.162, 1.379, 10.395], [2.182, 4.626, 6.19], [4.527, 8.916, 11.515], [4.734, 3.345, 10.452], [7.006, 9.18, 5.476], [5.868, 2.868, 6.165], [1.496, 6.551, 7.96], [10.315, 5.756, 6.131], [3.688, 7.592, 10.914], [6.288, 10.065, 9.975], [8.16, 8.385, 6.31], [7.339, 1.629, 11.727], [3.986, 2.572, 13.092], [10.125, 0.452, 6.258], [8.85, 5.644, 6.799], [10.45, 2.972, 10.453], [0.329, 9.528, 6.348], [2.41, 8.109, 9.959], [4.987, 1.571, 8.225], [7.22, 2.971, 12.588], [4.643, 6.499, 10.349], [9.874, 1.693, 7.23], [1.882, 9.167, 12.93], [6.335, 0.417, 12.323], [2.157, 7.042, 5.451], [9.426, 7.268, 15.003], [5.268, 10.305, 11.227], [8.812, 1.092, 11.269], [0.667, 0.377, 11.23], [5.635, 9.435, 7.641], [4.702, 1.822, 6.632], [6.578, 3.609, 8.527], [3.113, 8.473, 7.503], [10.366, 6.312, 10.978], [1.636, 6.911, 14.55], [1.97, 3.516, 8.538], [1.335, 3.724, 10.055], [10.328, 1.296, 8.715], [8.047, 4.34, 6.335], [5.657, 2.569, 9.351], [7.188, 3.207, 7.057], [5.518, 9.542, 6.028], [3.484, 2.153, 20.861], [10.484, 0.682, 22.254], [3.564, 4.816, 15.107], [6.98, 2.152, 20.866], [5.229, 4.64, 22.631], [5.235, 7.081, 22.682], [5.148, 8.844, 19.064], [5.236, 9.889, 22.627], [1.744, 0.71, 18.752], [8.91, 2.152, 14.861], [8.661, 10.131, 18.848], [3.33, 9.778, 18.49], [9.105, 2.995, 19.053], [10.319, 4.745, 18.375], [10.481, 4.68, 20.674], [10.478, 7.404, 20.869], [10.489, 9.931, 20.67], [7.231, 1.766, 17.82], [1.737, 9.886, 22.625], [7.17, 3.586, 14.62], [3.481, 4.681, 20.676], [3.069, 2.389, 17.997], [10.482, 2.155, 20.868], [0.458, 2.247, 15.393], [0.369, 6.898, 12.379], [3.482, 7.401, 20.872], [8.73, 4.64, 22.63], [8.498, 5.495, 18.366], [6.986, 7.4, 20.863], [10.465, 5.453, 15.171], [1.94, 7.826, 16.55], [2.234, 1.795, 16.315], [1.736, 1.828, 22.678], [3.485, 0.682, 22.253], [7.156, 3.764, 18.321], [8.728, 7.084, 22.689], [10.266, 3.884, 16.585], [1.046, 1.071, 13.816], [6.882, 4.342, 16.52], [3.488, 9.926, 20.671], [6.982, 5.934, 22.258], [8.73, 3.27, 21.156], [0.597, 6.232, 17.129], [3.275, 9.341, 16.563], [5.262, 3.609, 19.046], [1.539, 4.15, 14.711], [6.981, 0.684, 22.257], [8.732, 8.52, 21.154], [4.534, 0.959, 18.321], [1.73, 4.636, 22.63], [8.736, 9.893, 22.622], [5.388, 4.765, 14.204], [7.905, 0.858, 16.057], [1.732, 8.517, 21.154], [6.593, 9.774, 16.949], [2.076, 8.17, 18.688], [6.356, 1.749, 15.168], [5.23, 1.833, 22.684], [5.231, 3.272, 21.156], [5.235, 8.518, 21.155], [1.726, 7.078, 22.684], [6.983, 9.93, 20.673], [10.477, 5.932, 22.26], [6.497, 0.054, 18.661], [1.685, 3.572, 18.963], [1.733, 3.27, 21.154], [3.479, 5.932, 22.261], [0.596, 9.094, 15.785], [8.73, 1.833, 22.683], [6.983, 4.678, 20.675], [10.156, 0.938, 18.837], [10.005, 1.146, 16.908], [4.046, 0.83, 14.809], [3.88, 5.726, 18.567], [6.089, 5.2, 11.66], [8.809, 4.775, 14.382], [3.788, 3.829, 16.756], [9.946, 9.484, 13.338], [0.964, 5.263, 10.424], [7.7, 7.504, 16.758]]}, "structure_after_r2SCAN": {"cell_angstrom": [10.5, 10.5, 28.0], "elements": "Si O O O O Si Si O O O Si O Si O O Si Si O Si Si O O O O O O O Si O O Si O O O O O O O Si O Si Si O O Si O Si O O O O Si O O O O Si O O O Si O O Si O O Si O O Si Si Si O Hf Hf O O O O O O O O Hf O Hf O O O O O Hf O Hf O Hf O O O O O Hf Hf O O Hf Hf O O O O O Hf Hf O O O O Hf Hf O O O O Hf Hf O O O O Hf Hf O O Hf Hf O Hf Hf O O O Hf O Sr Sr Sr O O O O Sr", "tags": "00000101101101110010101010110010110000110110010101101101111000011010010022122212111111222121212112212111221211122211112212211211122222211221221111111111", "positions_angstrom": [[2.89, 8.423, 5.886], [7.888, 6.806, 6.234], [8.286, 2.009, 7.213], [9.665, 8.575, 5.738], [4.387, 8.602, 5.311], [3.857, 2.619, 11.611], [6.776, 9.222, 8.768], [2.42, 3.116, 11.112], [8.783, 9.808, 15.275], [8.072, 8.752, 7.904], [1.881, 7.658, 12.845], [8.824, 5.898, 10.939], [1.938, 3.24, 6.953], [6.804, 1.82, 10.16], [3.782, 6.576, 15.779], [8.616, 6.829, 9.538], [1.843, 8.073, 8.427], [3.144, 2.26, 6.474], [0.959, 10.435, 12.615], [1.388, 6.0, 6.428], [4.174, 1.032, 11.216], [4.971, 0.527, 5.721], [3.157, 6.948, 12.16], [1.742, 9.541, 5.529], [7.222, 7.661, 9.674], [8.966, 5.626, 8.423], [10.091, 7.529, 9.815], [10.07, 9.036, 14.741], [0.643, 9.047, 7.886], [0.4, 2.81, 6.649], [10.221, 1.406, 10.356], [2.182, 4.626, 6.19], [4.581, 8.976, 11.492], [4.811, 3.384, 10.445], [7.006, 9.18, 5.476], [5.868, 2.868, 6.165], [1.496, 6.551, 7.96], [10.315, 5.756, 6.131], [3.774, 7.677, 10.796], [6.277, 10.052, 9.978], [8.16, 8.385, 6.31], [7.433, 1.687, 11.643], [4.101, 2.955, 13.14], [10.125, 0.452, 6.258], [8.85, 5.644, 6.799], [10.51, 2.994, 10.459], [0.329, 9.528, 6.348], [2.418, 8.171, 9.946], [4.987, 1.571, 8.225], [7.355, 3.125, 12.318], [4.714, 6.667, 10.084], [9.874, 1.693, 7.23], [2.108, 9.255, 12.659], [6.446, 0.491, 12.326], [2.157, 7.042, 5.451], [9.625, 7.481, 14.949], [5.329, 10.373, 11.269], [8.885, 1.093, 11.224], [0.789, 0.402, 11.05], [5.635, 9.435, 7.641], [4.702, 1.822, 6.632], [6.578, 3.609, 8.527], [3.113, 8.473, 7.503], [10.443, 6.347, 10.932], [1.759, 7.18, 14.364], [1.97, 3.516, 8.538], [1.388, 3.746, 10.062], [10.328, 1.296, 8.715], [8.047, 4.34, 6.335], [5.677, 2.558, 9.342], [7.188, 3.207, 7.057], [5.518, 9.542, 6.028], [3.82, 2.475, 20.483], [10.819, 1.004, 21.876], [3.907, 4.892, 14.645], [7.315, 2.474, 20.487], [5.564, 4.962, 22.252], [5.57, 7.403, 22.303], [5.502, 9.172, 18.685], [5.571, 10.211, 22.249], [2.076, 1.001, 18.402], [9.273, 2.418, 14.469], [8.958, 10.502, 18.407], [3.66, 10.04, 18.134], [9.429, 3.299, 18.691], [10.642, 5.048, 18.043], [10.816, 5.002, 20.296], [10.814, 7.726, 20.49], [10.824, 10.254, 20.291], [7.537, 2.13, 17.463], [2.072, 10.209, 22.247], [7.507, 3.904, 14.276], [3.817, 5.003, 20.297], [3.335, 2.628, 17.618], [10.817, 2.477, 20.489], [0.81, 2.535, 14.987], [0.494, 6.988, 12.284], [3.817, 7.724, 20.493], [9.065, 4.962, 22.251], [8.826, 5.824, 18.021], [7.322, 7.722, 20.484], [10.727, 5.697, 14.873], [2.283, 8.028, 16.248], [2.536, 2.016, 15.949], [2.071, 2.15, 22.299], [3.82, 1.004, 21.874], [7.489, 4.112, 17.946], [9.063, 7.406, 22.31], [10.534, 4.175, 16.246], [1.306, 1.205, 13.528], [7.2, 4.751, 16.157], [3.823, 10.248, 20.292], [7.318, 6.256, 21.88], [9.066, 3.592, 20.778], [1.049, 6.457, 16.913], [3.661, 9.524, 16.23], [5.602, 3.943, 18.674], [1.797, 4.383, 14.344], [7.316, 1.006, 21.878], [9.067, 8.842, 20.775], [4.826, 1.26, 17.893], [2.065, 4.958, 22.251], [9.071, 10.215, 22.243], [5.758, 5.036, 13.789], [8.322, 1.189, 15.762], [2.067, 8.84, 20.775], [6.775, 10.206, 16.524], [2.399, 8.48, 18.389], [6.761, 2.102, 14.878], [5.565, 2.155, 22.306], [5.566, 3.594, 20.778], [5.57, 8.84, 20.776], [2.061, 7.401, 22.305], [7.318, 10.252, 20.294], [10.813, 6.254, 21.881], [6.798, 0.405, 18.272], [2.024, 3.884, 18.588], [2.068, 3.592, 20.776], [3.814, 6.254, 21.883], [0.886, 9.311, 15.631], [9.065, 2.155, 22.305], [7.318, 5.0, 20.296], [10.488, 1.261, 18.48], [10.349, 1.497, 16.562], [4.638, 0.992, 14.818], [4.101, 5.87, 18.098], [6.246, 5.374, 11.336], [9.155, 5.031, 13.949], [4.156, 3.981, 16.327], [10.204, 9.568, 13.194], [1.028, 5.29, 10.39], [7.742, 7.754, 16.426]]}, "run_times": ["melt and quench of 2 cells with the learned potential PET-MAD, 64 runs (152 atoms): 2,214 to 6,472 s each on 4 vCPUs (AMD EPYC, Intel Xeon).", "r²SCAN relaxation, 128 runs (152 atoms): 79 to 532 s each on 16 vCPUs (AMD EPYC, Intel Xeon).", "HSE06 single point, 4 runs (152 atoms): 392 to 471 s each on 16 vCPUs (AMD EPYC)."]}